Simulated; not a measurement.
{"series": "Permittivity and gap: perovskite CaTiO₃ with n times 1 Y for Ca and 1 Al for Ti, with its cations in a quasi-random order, stress-free", "what_changes": "the share", "about": "These values are gathered from the members' own records, and the series may have further members that aren't given here. A pair of members is compared in the methods that have both. The methods disagree on it if two put it in opposite orders, each by more than any stated margin, and it's otherwise too close to tell if one is within that margin. Signs are counted likewise. A percentage is null where the mean size is within the margin. Agreement between methods doesn't show that they're right.", "quantities": [{"quantity": "1000 over the mean static permittivity", "methods_and_checks": [{"for": ["n = 0"], "about": "DFT in VASP at 0 K, in small ordered cells, from structures that the learned potential PET-MAD proposed. Each functional has its own relaxations. A ferroelectric cell's permittivity is that of one frozen domain. So a dopant or strain that makes it more polar can lower it here, and yet raise it at room temperature, by bringing the Curie point nearer. No such permittivity has a check against measurements. Of the checks against measurements that bear on such cells, r²SCAN+rVV10 passed 2 and missed 2, as the members' records say. Undoped CaTiO₃'s permittivity in r²SCAN+rVV10 is about 290 to 590 along its axes, against a measured 170 at room temperature (quoted by Železný and others)."}, {"for": ["n = 1 in 8 formula units, Ca₇YTi₇AlO₂₄", "n = 2 in 8 formula units, Ca₆Y₂Ti₆Al₂O₂₄", "n = 3 in 8 formula units, Ca₅Y₃Ti₅Al₃O₂₄", "n = 4 in 8 formula units, Ca₄Y₄Ti₄Al₄O₂₄"], "about": "DFT in VASP at 0 K, in small ordered cells, from structures that the learned potential PET-MAD proposed. Each functional has its own relaxations. A ferroelectric cell's permittivity is that of one frozen domain. So a dopant or strain that makes it more polar can lower it here, and yet raise it at room temperature, by bringing the Curie point nearer. No such permittivity has a check against measurements. Of the checks against measurements that bear on such cells, r²SCAN+rVV10 passed 2 and missed 3, as the members' records say. It missed the check of changes with doping and alloying. A doped cell is one arrangement in one shape of cell, either of which can decide the sign of a change. Undoped CaTiO₃'s permittivity in r²SCAN+rVV10 is about 290 to 590 along its axes, against a measured 170 at room temperature (quoted by Železný and others)."}, {"for": ["n = 6 in 8 formula units, Ca₂Y₆Ti₂Al₆O₂₄"], "about": "DFT in VASP at 0 K, in small ordered cells, from structures that the learned potential PET-MAD proposed. Each functional has its own relaxations. A ferroelectric cell's permittivity is that of one frozen domain. So a dopant or strain that makes it more polar can lower it here, and yet raise it at room temperature, by bringing the Curie point nearer. No such permittivity has a check against measurements. Of the checks against measurements that bear on such cells, r²SCAN+rVV10 passed 2 and missed 1, as the members' records say. It missed the check of changes with doping and alloying. A doped cell is one arrangement in one shape of cell, either of which can decide the sign of a change. Undoped CaTiO₃'s permittivity in r²SCAN+rVV10 is about 290 to 590 along its axes, against a measured 170 at room temperature (quoted by Železný and others)."}], "members": [{"member": "n = 0", "note": "In PBEsol a direction is too flat to resolve, so the value may be as low as 0. Its own record lists a doubt.", "r²SCAN+rVV10": 2.0, "PBEsol": 0.2, "LDA": 5.2}, {"member": "n = 1 in 8 formula units, Ca₇YTi₇AlO₂₄", "note": "By formal charges, its ions' shifts give a polarisation in µC/cm² of 5.8 in r²SCAN+rVV10, 6.4 in PBEsol and 4.6 in the LDA. Its own record lists a doubt.", "r²SCAN+rVV10": 8.3, "PBEsol": 7.4, "LDA": 10.4}, {"member": "n = 2 in 8 formula units, Ca₆Y₂Ti₆Al₂O₂₄", "note": "As the cell repeats, its added Y and Al atoms form endless rows of sites under 4 Å apart. By formal charges, its ions' shifts give a polarisation in µC/cm² of 8.7 in r²SCAN+rVV10, 9.4 in PBEsol and 7.9 in the LDA. Its own record lists a doubt.", "r²SCAN+rVV10": 15.1, "PBEsol": 14.0, "LDA": 16.7}, {"member": "n = 3 in 8 formula units, Ca₅Y₃Ti₅Al₃O₂₄", "note": "As the cell repeats, its added Y and Al atoms form endless sheets of sites under 4 Å apart. By formal charges, its ions' shifts give a polarisation in µC/cm² of 3.2 in r²SCAN+rVV10, 3.3 in PBEsol and 2.9 in the LDA. Its own record lists a doubt.", "r²SCAN+rVV10": 18.9, "PBEsol": 16.9, "LDA": 21.9}, {"member": "n = 4 in 8 formula units, Ca₄Y₄Ti₄Al₄O₂₄", "note": "As the cell repeats, its added Y and Al atoms form an endless network of sites under 4 Å apart. By formal charges, its ions' shifts give a polarisation in µC/cm² of 1.3 in r²SCAN+rVV10, 1.3 in PBEsol and 1.2 in the LDA. Its own record lists a doubt.", "r²SCAN+rVV10": 29.7, "PBEsol": 27.4, "LDA": 32.0}, {"member": "n = 6 in 8 formula units, Ca₂Y₆Ti₂Al₆O₂₄", "note": "As the cell repeats, its remaining Ca and Ti atoms form endless rows of sites under 4 Å apart. By formal charges, its ions' shifts give a polarisation in µC/cm² of 1.1 in r²SCAN+rVV10, 1.1 in PBEsol and 1 in the LDA. Its own record lists a doubt.", "r²SCAN+rVV10": 46.2, "PBEsol": 44.5, "LDA": 48.1}], "agreement": {"margin": 0.5, "all methods": {"on_each_member's_sign": {"agree": 5, "disagree": 0, "too_close_to_tell": 1}, "on_each_pair's_order": {"agree": 15, "disagree": 0}}, "PBEsol against r²SCAN+rVV10": {"on_each_member's_sign": {"agree": 5, "disagree": 0, "too_close_to_tell": 1}, "on_each_pair's_order": {"agree": 15, "disagree": 0}, "mean_difference": -1.63, "mean_absolute_difference_as_percent_of_the_mean_size": 8.2, "mean_absolute_difference_in_changes_between_members_as_percent_of_their_mean_size": 3.4}, "LDA against r²SCAN+rVV10": {"on_each_member's_sign": {"agree": 6, "disagree": 0}, "on_each_pair's_order": {"agree": 15, "disagree": 0}, "mean_difference": 2.35, "mean_absolute_difference_as_percent_of_the_mean_size": 11.7, "mean_absolute_difference_in_changes_between_members_as_percent_of_their_mean_size": 4.0}}}, {"quantity": "the permittivity between fields of ±1 MV/cm along the most polarisable axis", "methods_and_checks": [{"for": ["n = 0"], "about": "DFT in VASP at 0 K, in small ordered cells, from structures that the learned potential PET-MAD proposed. Each functional has its own relaxations. Of the checks against measurements that bear on such cells, r²SCAN+rVV10 passed none and missed 1, as the members' records say."}, {"for": ["n = 1 in 8 formula units, Ca₇YTi₇AlO₂₄", "n = 2 in 8 formula units, Ca₆Y₂Ti₆Al₂O₂₄", "n = 3 in 8 formula units, Ca₅Y₃Ti₅Al₃O₂₄", "n = 4 in 8 formula units, Ca₄Y₄Ti₄Al₄O₂₄"], "about": "DFT in VASP at 0 K, in small ordered cells, from structures that the learned potential PET-MAD proposed. Each functional has its own relaxations. Of the checks against measurements that bear on such cells, r²SCAN+rVV10 passed none and missed 1, as the members' records say. A doped cell is one arrangement in one shape of cell, either of which can decide the sign of a change."}, {"for": ["n = 6 in 8 formula units, Ca₂Y₆Ti₂Al₆O₂₄"], "about": "DFT in VASP at 0 K, in small ordered cells, from structures that the learned potential PET-MAD proposed. Each functional has its own relaxations. For such cells it has no check against measurements. A doped cell is one arrangement in one shape of cell, either of which can decide the sign of a change."}], "members": [{"member": "n = 0", "note": "Its own record lists a doubt.", "r²SCAN+rVV10": 191.0, "PBEsol": 208.0, "LDA": 149.0}, {"member": "n = 1 in 8 formula units, Ca₇YTi₇AlO₂₄", "note": "Its own record lists a doubt.", "r²SCAN+rVV10": 103.0, "PBEsol": 112.0, "LDA": 83.8}, {"member": "n = 2 in 8 formula units, Ca₆Y₂Ti₆Al₂O₂₄", "note": "As the cell repeats, its added Y and Al atoms form endless rows of sites under 4 Å apart. Its own record lists a doubt.", "r²SCAN+rVV10": 66.7, "PBEsol": 72.7, "LDA": 56.8}, {"member": "n = 3 in 8 formula units, Ca₅Y₃Ti₅Al₃O₂₄", "note": "As the cell repeats, its added Y and Al atoms form endless sheets of sites under 4 Å apart. Its own record lists a doubt.", "r²SCAN+rVV10": 62.5, "PBEsol": 71.1, "LDA": 53.7}, {"member": "n = 4 in 8 formula units, Ca₄Y₄Ti₄Al₄O₂₄", "note": "As the cell repeats, its added Y and Al atoms form an endless network of sites under 4 Å apart. Its own record lists a doubt.", "r²SCAN+rVV10": 35.8, "PBEsol": 38.8, "LDA": 32.6}, {"member": "n = 6 in 8 formula units, Ca₂Y₆Ti₂Al₆O₂₄", "note": "As the cell repeats, its remaining Ca and Ti atoms form endless rows of sites under 4 Å apart. Its own record lists a doubt.", "r²SCAN+rVV10": 24.2, "PBEsol": 25.5, "LDA": 23.1}], "agreement": {"margin": 4.5, "all methods": {"on_each_member's_sign": {"agree": 6, "disagree": 0}, "on_each_pair's_order": {"agree": 14, "disagree": 0, "too_close_to_tell": 1}}, "PBEsol against r²SCAN+rVV10": {"on_each_member's_sign": {"agree": 6, "disagree": 0}, "on_each_pair's_order": {"agree": 14, "disagree": 0, "too_close_to_tell": 1}, "mean_difference": 7.48, "mean_absolute_difference_as_percent_of_the_mean_size": 9.3, "mean_absolute_difference_in_changes_between_members_as_percent_of_their_mean_size": 9.5}, "LDA against r²SCAN+rVV10": {"on_each_member's_sign": {"agree": 6, "disagree": 0}, "on_each_pair's_order": {"agree": 14, "disagree": 0, "too_close_to_tell": 1}, "mean_difference": -14.0, "mean_absolute_difference_as_percent_of_the_mean_size": 17.4, "mean_absolute_difference_in_changes_between_members_as_percent_of_their_mean_size": 24.4}}}, {"quantity": "the gap, in eV", "methods_and_checks": [{"for": ["n = 0"], "about": "DFT in VASP at 0 K, in small ordered cells, from structures that the learned potential PET-MAD proposed. Each functional has its own relaxations, but for the hybrids and any G₀W₀, which are on the r²SCAN+rVV10 structures. Of the checks against measurements that bear on such cells, HSE06 passed 1 and missed none, as the members' records say."}, {"for": ["n = 1 in 8 formula units, Ca₇YTi₇AlO₂₄", "n = 2 in 8 formula units, Ca₆Y₂Ti₆Al₂O₂₄", "n = 3 in 8 formula units, Ca₅Y₃Ti₅Al₃O₂₄", "n = 4 in 8 formula units, Ca₄Y₄Ti₄Al₄O₂₄", "n = 6 in 8 formula units, Ca₂Y₆Ti₂Al₆O₂₄"], "about": "DFT in VASP at 0 K, in small ordered cells, from structures that the learned potential PET-MAD proposed. Each functional has its own relaxations, but for the hybrids and any G₀W₀, which are on the r²SCAN+rVV10 structures. Of the checks against measurements that bear on such cells, HSE06 passed 1 and missed none, as the members' records say. A doped cell is one arrangement in one shape of cell, either of which can decide the sign of a change."}], "members": [{"member": "n = 0", "note": "Its own record lists a doubt.", "r²SCAN+rVV10": 2.84, "PBEsol": 2.43, "LDA": 2.42, "HSE06": 3.97, "dielectric-dependent hybrid": 3.86}, {"member": "n = 1 in 8 formula units, Ca₇YTi₇AlO₂₄", "note": "Its own record lists a doubt.", "r²SCAN+rVV10": 2.86, "PBEsol": 2.5, "LDA": 2.48, "HSE06": 4.04, "dielectric-dependent hybrid": 4.04}, {"member": "n = 2 in 8 formula units, Ca₆Y₂Ti₆Al₂O₂₄", "note": "As the cell repeats, its added Y and Al atoms form endless rows of sites under 4 Å apart. Its own record lists a doubt.", "r²SCAN+rVV10": 2.8, "PBEsol": 2.46, "LDA": 2.42, "HSE06": 4.0, "dielectric-dependent hybrid": 4.08}, {"member": "n = 3 in 8 formula units, Ca₅Y₃Ti₅Al₃O₂₄", "note": "As the cell repeats, its added Y and Al atoms form endless sheets of sites under 4 Å apart. Its own record lists a doubt.", "r²SCAN+rVV10": 2.78, "PBEsol": 2.42, "LDA": 2.41, "HSE06": 3.97, "dielectric-dependent hybrid": 4.14}, {"member": "n = 4 in 8 formula units, Ca₄Y₄Ti₄Al₄O₂₄", "note": "As the cell repeats, its added Y and Al atoms form an endless network of sites under 4 Å apart. Its own record lists a doubt.", "r²SCAN+rVV10": 3.13, "PBEsol": 2.79, "LDA": 2.8, "HSE06": 4.36, "dielectric-dependent hybrid": 4.63}, {"member": "n = 6 in 8 formula units, Ca₂Y₆Ti₂Al₆O₂₄", "note": "As the cell repeats, its remaining Ca and Ti atoms form endless rows of sites under 4 Å apart. Its own record lists a doubt.", "r²SCAN+rVV10": 3.46, "PBEsol": 3.12, "LDA": 3.14, "HSE06": 4.72, "dielectric-dependent hybrid": 5.18}], "agreement": {"margin": 0.02, "all methods": {"on_each_member's_sign": {"agree": 6, "disagree": 0}, "on_each_pair's_order": {"agree": 9, "disagree": 5, "too_close_to_tell": 1}}, "PBEsol against r²SCAN+rVV10": {"on_each_member's_sign": {"agree": 6, "disagree": 0}, "on_each_pair's_order": {"agree": 11, "disagree": 1, "too_close_to_tell": 3}, "mean_difference": -0.358, "mean_absolute_difference_as_percent_of_the_mean_size": 12.0, "mean_absolute_difference_in_changes_between_members_as_percent_of_their_mean_size": 9.8}, "LDA against r²SCAN+rVV10": {"on_each_member's_sign": {"agree": 6, "disagree": 0}, "on_each_pair's_order": {"agree": 11, "disagree": 0, "too_close_to_tell": 4}, "mean_difference": -0.367, "mean_absolute_difference_as_percent_of_the_mean_size": 12.3, "mean_absolute_difference_in_changes_between_members_as_percent_of_their_mean_size": 15.0}, "HSE06 against r²SCAN+rVV10": {"on_each_member's_sign": {"agree": 6, "disagree": 0}, "on_each_pair's_order": {"agree": 11, "disagree": 1, "too_close_to_tell": 3}, "mean_difference": 1.2, "mean_absolute_difference_as_percent_of_the_mean_size": 40.2, "mean_absolute_difference_in_changes_between_members_as_percent_of_their_mean_size": 18.4}, "dielectric-dependent hybrid against r²SCAN+rVV10": {"on_each_member's_sign": {"agree": 6, "disagree": 0}, "on_each_pair's_order": {"agree": 9, "disagree": 4, "too_close_to_tell": 2}, "mean_difference": 1.34, "mean_absolute_difference_as_percent_of_the_mean_size": 45.1, "mean_absolute_difference_in_changes_between_members_as_percent_of_their_mean_size": 102.9}}}]}